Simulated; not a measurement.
{"formula": "Mg2GeSe4", "space_group": "I-42m", "property": "band gap", "method": {"name": "HSE06, without phonons or spin–orbit coupling, but for the values that name the coupling", "program": "dft", "known_error": "In our tests on 150 semiconductors to which it gave 1 to 4 eV, HSE06 missed the measured gap by 0.3 eV on average, and was up to about 1 eV too narrow in ionic ones."}, "notes": ["Coordinates of k are in the reciprocal axes of the conventional cell."], "caution": "The crystal's structure or ground state is in some doubt; see the notes after the results.", "structure": {"cell": {"a": 6.433, "c": 8.882}, "sites": [["Mg", "4c", 0, 0.5, 0], ["Ge", "2a", 0, 0, 0], ["Se", "8i", 0.2207, 0.2207, 0.1411]], "relaxed_in": "r²SCAN+rVV10", "starting_structure": "a calculated one from the Alexandria database"}, "values": {"band_gap_eV": 2.62, "gap_type": "indirect", "valence_top_at": "Γ", "conduction_bottom_at": "zone-boundary point k = (0, 0, 1)", "least_direct_gap_eV": 3.19, "least_direct_gap_at": "Γ", "band_gap_with_spin_orbit_eV": 2.58}, "measured": ["Measured on Mg2GeSe4 (orthorhombic, Pnma): band gap 2.02 eV (single crystal)."], "ground_state": {"method": "r²SCAN+rVV10", "program": "dft", "energy_above_hull_meV_per_atom": 88, "band_gap_eV": 2.07, "magnetic_order": "none"}, "notes_on_the_results": {"notes": ["The gap with spin–orbit coupling is HSE06's, less the 0.04 eV that the coupling takes from the gap in r²SCAN on this structure.", "The remaining notes are on the crystal's structure and ground state.", "The crystal lies 88 meV per atom above another structure of this formula, one from the Materials Project in space group Pnma."]}, "run_times": {"this_property": ["HSE06 single point with band energies (7 atoms, 75 k-points, bands at 4 k-points): 41 s on 16 vCPUs (Intel Xeon).", "r²SCAN single point, 2 runs (7 atoms): 14 s (192 k-points) and 15 s (75 k-points) on 4 vCPUs.", "r²SCAN single point with band energies, 2 runs (7 atoms, 75 k-points): 8 s (bands at 13 k-points) and 22 s (bands at 59 k-points) on 4 vCPUs.", "r²SCAN+SOC single point with band energies (7 atoms, 75 k-points, with a search for the band edges over many further k-points): 29 s on 16 vCPUs (Intel Xeon).", "Together these used 23 vCPU-minutes.", "Of these, the runs added for a study of the band edges with spin–orbit coupling (methods run: r²SCAN, r²SCAN+SOC) used 12 vCPU-minutes.", "A calculation may also rest on runs that weren't added for it."]}}